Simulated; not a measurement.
{"title": "Diffusion of Be through Ru₂Al₃, by Al vacancies", "series": ["Be in intermetallic compounds, on a host atom's site", "Guests in Ru₂Al₃, on the Al site"], "method": "Plane-wave PAW DFT in our DFT code, in a neutral periodic cell of the ideal crystal, of fixed size, at 0 K, with no zero-point energy or spin–orbit coupling. The learned potential PET-MAD-S 1.6 proposed starting structures, and gives none of the values. r²SCAN relaxed them with quicker settings: a 2×2×2 k-mesh, a smearing of 0.2 eV, coarser grids, larger cores for a host's late metals, and plane waves that fade out around 390 eV. r²SCAN's energies are single points at those structures, on a 5×5×5 mesh (interpolated from a coarser one) with that cutoff at 450 eV and a search for lower electronic and magnetic states, and are extrapolated from a smearing of 0.1 eV to none. PBEsol, RPBE and optB86b-vdW gave single points on the coarse mesh, with spin only where r²SCAN has moments and with those structures stretched to each one's own lattice, and take r²SCAN's correction for the mesh.", "search": "The potential found 26 forms and tried 86 paths between them. r²SCAN then made 27 relaxations, screened the saddles that could matter by single points, and made 3 climbing-image elastic bands, from bent starts. No saddle's vibrations were calculated. The search allows one vacancy, within 5.0 Å of the guest, and at most one host atom on a wrong site, so it leaves out clusters of vacancies. This is diffusion through the perfect lattice, while in a real film grain boundaries are often much faster.", "definitions": "The migration barrier is the highest saddle of the lowest path found on which the guest can travel without end, over the defect's lowest form. The pair has to travel as a whole, so the vacancy must also get round the guest, or leave it and come back. A binding energy is positive where the two attract. The activation energies are the highest saddle over the lone guest on its site, with and without the cost of making the vacancy, and hold at low temperature while few guests are paired. But where a vacancy costs less than the binding energy, most guests on these sites are paired in equilibrium, so the one with equilibrium vacancies counts from the pair, and equals the migration barrier. Clusters aren't allowed for. A guest that prefers another sort of site has to pay that difference too. A removed host atom goes to a reservoir at either of two limits. Each is where the host meets that pure element (hexagonal close-packed Ru; face-centred cubic Al) or, if that comes first, where the other element's vacancies cost nothing. Each method has its own limits, which are named as in r²SCAN. These are outer bounds, which ignore antisites, the host's other compounds and any that the guest would form. A relaxation volume is by how much the defect would swell the crystal at a fixed shape (which the bulk modulus also assumes), and directions are on the conventional cell's three axes.", "known_errors": "Against measurements, the main method's activation energies with equilibrium vacancies, taken at a pure element's chemical potential or midway between the two and not at these records' narrower limits, were 51% off on average (2.25 eV, and at worst 101% too high, for Mo in MoSi₂) for 10 cases in TiC, ZrC, NbC, NiAl, MoSi₂, TiSi₂, CoSi₂ and TiN, and 9 were too high. That misses our mark for the values. The other functionals erred alike. The cell's size and the search's limits explain a part. The rest, which wasn't tested, is probably that real samples are off stoichiometry, and diffuse by clusters of defects or along boundaries. So diffusion in a real film may be many decades faster. The barrier wasn't checked apart from the other terms. In tests, a final mesh 1.6 times as dense moved 9 barriers by 0.01 eV on average (0.4% of their size, and 0.03 eV at most), and 21 vacancies' formation energies by 0.03 eV on average (1.4% of their size, and 0.13 eV at most). Cells of twice the size moved 14 barriers by 0.09 eV on average (3.0% of their size, and 0.39 eV at most), and 12 vacancies' formation energies by 0.07 eV on average (2.3% of their size, and 0.29 eV at most). VASP in our DFT code's place moved 7 barriers by 0.01 eV on average (0.3% of their size, and 0.02 eV at most), and 4 vacancies' formation energies by 0.01 eV on average (0.3% of their size, and 0.02 eV at most). The search can miss a lower path or form. Of 53 routes that a test searched again, twice as hard and with other potentials, 4 ended with a saddle or a resting form over 0.1 eV lower, and 2 with one that much higher, by up to 23% of the barrier. Binding energies are less sure in proportion. The denser mesh moved 7 of them by 0.03 eV on average (9% of their size, and 0.06 eV at most), and the larger cells moved 10 by 0.04 eV (10%, and 0.14 eV at most).", "host": {"name": "Ru₂Al₃", "structure": "Os₂Al₃ type", "space_group": "I4/mmm (139)", "r²SCAN lattice constants, Å": [3.077, 3.077, 14.287], "r²SCAN bulk modulus, GPa": 194, "supercell": "125 sites, at least 13.01 Å from their images", "formation energy, eV per atom": {"r²SCAN": -0.77, "PBEsol": -0.67, "RPBE": -0.67, "optB86b-vdW": -0.67}, "r²SCAN mean Bader charges, e": {"Ru": -2.96, "Al": 1.98}, "r²SCAN chemical potentials, in eV from the pure elements'": {"Ru-rich": {"Ru": 0.0, "Al": -1.28}, "Al-rich": {"Ru": -1.91, "Al": 0.0}}}, "values": {"migration barrier, eV": {"r²SCAN": 0.92, "PBEsol": 0.92, "RPBE": 0.85, "optB86b-vdW": 0.86}, "vacancy's formation energy, eV": {"against pure Al": {"r²SCAN": 3.28, "PBEsol": 3.15, "RPBE": 2.89, "optB86b-vdW": 2.98}, "Ru-rich": {"r²SCAN": 2.0, "PBEsol": 2.03, "RPBE": 1.77, "optB86b-vdW": 1.87}, "Al-rich": {"r²SCAN": 3.28, "PBEsol": 3.15, "RPBE": 2.89, "optB86b-vdW": 2.98}}, "activation energy with equilibrium vacancies, eV": {"Ru-rich": {"r²SCAN": 2.95, "PBEsol": 2.98, "RPBE": 2.66, "optB86b-vdW": 2.76}, "Al-rich": {"r²SCAN": 4.23, "PBEsol": 4.09, "RPBE": 3.78, "optB86b-vdW": 3.87}}, "binding energy of the lowest pair, eV": {"r²SCAN": -0.03, "PBEsol": -0.03, "RPBE": -0.03, "optB86b-vdW": -0.03}, "activation energy at a fixed concentration of vacancies, eV": {"r²SCAN": 0.95, "PBEsol": 0.95, "RPBE": 0.88, "optB86b-vdW": 0.89}, "the path's highest hop that moves the guest": {"in which": "the guest moves 2.89 Å", "its top over the lowest pair, eV": {"r²SCAN": 0.92, "PBEsol": 0.92, "RPBE": 0.85, "optB86b-vdW": 0.86}}, "directions": "That barrier is for travel within the (0 0 1) plane or any equivalent. A vacancy that goes further than 5.0 Å from the guest wasn't tried, and might open more directions at that barrier.", "migration barrier in all three dimensions (an upper bound), eV": {"r²SCAN": 3.6, "PBEsol": 3.54, "RPBE": 3.21, "optB86b-vdW": 3.34}, "agreement": "r²SCAN, PBEsol, RPBE and optB86b-vdW put the migration barrier from 0.85 to 0.92 eV, a spread of 8% of r²SCAN's value."}, "rates": {"about": "Each is log₁₀ of a rate in s⁻¹, as ν exp(−E/kT) with that functional's energy. ν is 6.9 THz, the frequency in a sine-shaped well of the limiting hop's r²SCAN height, length and mass. That leaves out the entropy and the number of equivalent hops, which can add two or more decades, and an error of 0.1 eV is 0.75 decades at 400 °C.", "one pair's passages over the highest saddle": {"100 °C": {"r²SCAN": 0.4, "PBEsol": 0.4, "RPBE": 1.4, "optB86b-vdW": 1.3}, "400 °C": {"r²SCAN": 5.9, "PBEsol": 6.0, "RPBE": 6.5, "optB86b-vdW": 6.4}, "800 °C": {"r²SCAN": 8.5, "PBEsol": 8.5, "RPBE": 8.9, "optB86b-vdW": 8.8}}}, "the lowest form, in r²SCAN": {"form": "The guest is on a site of Al, 0.15 Å from its centre. Empty site: Al (3.1 Å from the guest).", "guest's nearest atoms' distances, Å": {"Ru": [2.38, 2.38, 2.4, 2.4], "Al": [2.62, 2.67, 2.67, 2.69, 2.69, 3.04, 3.04, 3.09]}, "guest's Bader charge, e": 1.43, "guest's Bader volume, Å³": 3.0, "guest's moment, μB": 0.0, "relaxation volume, Å³": -11.7, "atoms around the guest (x y z from it, Å)": "Ru 1.54 1.45 1.09; Ru 1.54 -1.45 1.09; Ru -1.52 1.51 1.09; Ru -1.52 -1.51 1.09; Al -0.03 0.00 2.62; Al 1.56 1.39 -1.66; Al 1.56 -1.39 -1.66; Al -1.47 1.47 -1.71; Al -1.47 -1.47 -1.71; Al 0.03 3.04 -0.15; Al 0.03 -3.04 -0.15; Al -3.08 0.00 -0.15; Ru 0.02 0.00 -3.10"}, "the highest saddle, in r²SCAN": {"on a hop in which": "the guest moves 2.89 Å", "guest's nearest atoms' distances, Å": {"Ru": [2.4, 2.4, 3.08, 3.08, 3.09, 3.09], "Al": [2.49, 2.5, 2.5, 2.51]}, "guest's Bader charge, e": 1.49, "guest's Bader volume, Å³": 3.2, "guest's moment, μB": 0.0, "relaxation volume, Å³": -10.5, "atoms around the guest (x y z from it, Å)": "Ru -0.73 0.75 -2.15; Ru 0.75 -0.74 2.16; Al -2.27 -0.70 -0.77; Al -0.69 -2.27 0.77; Al 0.71 2.28 -0.77; Al 2.28 0.71 0.77; Ru -0.71 -2.23 -1.99; Ru -2.23 -0.71 2.00; Ru 2.25 0.72 -1.99; Ru 0.72 2.25 2.00; Al -2.19 2.20 -0.73; Al 2.21 -2.19 0.74"}, "path": {"about": "Energies here are r²SCAN's with the quicker settings, over form A, which is the lowest with the final ones. These hops can be repeated without end, and each round advances the guest by 1.54 Å along [0 1 0] on average.", "forms": {"A": {"energy, eV": 0.0, "form": "The guest is on a site of Al, 0.15 Å from its centre. Empty site: Al (3.1 Å from the guest)."}, "B": {"energy, eV": 0.19, "form": "The guest is on a site of Al, 0.23 Å from its centre. Empty site: Al (2.8 Å from the guest)."}}, "hops": [{"from": "A", "to": "B", "in which": "an atom of Al moves 2.39 Å", "top, eV": 0.89}, {"from": "B", "to": "B", "in which": "the guest moves 2.89 Å", "top, eV": 0.93}, {"from": "B", "to": "A", "in which": "an atom of Al moves 2.39 Å", "top, eV": 0.89}]}, "run_times": ["r²SCAN relaxation of the perfect supercell, in our DFT code (125 atoms): 48 s on 16 vCPUs (AMD EPYC).", "r²SCAN single points at the full cutoff, on the fine mesh with a search for lower electronic states, and on the coarse mesh, in our DFT code, 8 runs (124 to 125 atoms): 29 to 35 s each on one H100.", "single points in PBEsol, RPBE, optB86b-vdW, in our DFT code, 4 runs (124 to 125 atoms): 10 to 40 s each on one H100.", "relaxations of a reference crystal or molecule in each functional, in our DFT code, 8 runs (1 to 5 atoms): 5 to 53 s each on 8 vCPUs (AMD EPYC, Intel Xeon).", "a search for forms and paths with the learned potential PET-MAD-S 1.6, which only proposes structures (124 atoms): 1,095 s on 8 vCPUs (AMD EPYC).", "a stretch of the search for the lowest path, which is many r²SCAN relaxations and elastic bands, in our DFT code (124 atoms): 145 s on one H100.", "a search for single sites' forms with the learned potential PET-MAD-S 1.6, which only proposes structures, 2 runs (124 to 125 atoms): 167 to 643 s each on 4 vCPUs (AMD EPYC).", "r²SCAN relaxations of one site, in our DFT code, 2 runs (124 to 125 atoms): 113 to 258 s each on 8 vCPUs (AMD EPYC, AMD EPYC 9755)."]}